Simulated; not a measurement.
{"formula": "NaLaTc2O8", "space_group": "I-4", "property": "refractive index and optical absorption", "method": {"name": "r²SCAN by independent particles, moved to HSE06's gap, without excitons, local fields, phonons or spin–orbit coupling", "program": "dft", "known_error": "We have no test on magnets, and in our tests on 54 other crystals with direct gaps over 1.2 eV, it missed the refractive index measured below the gap by 3% on average."}, "notes": ["The onsets share the error of HSE06's gap. In our one test on a magnet of a 4d or 5d metal HSE06's gap was about 2 eV wider than the measured one, and in 44 magnetic insulators of 3d metals it missed by 0.7 eV on average.", "Coordinates of k are in the reciprocal axes of the conventional cell.", "The remaining notes are on the crystal's structure and ground state.", "r²SCAN can choose the wrong magnetic order, or give one to a crystal that really has none."], "caution": "Some of these results are doubtful; see the notes after them.", "structure": {"cell": {"a": 5.336, "c": 11.627}, "sites": [["Na", "2a", 0, 0, 0], ["La", "2c", 0, 0.5, 0.25], ["Tc", "2b", 0, 0, 0.5], ["Tc", "2d", 0, 0.5, 0.75], ["O", "8g", 0.1441, 0.2425, 0.4198], ["O", "8g", 0.147, 0.7452, 0.8271]], "relaxed_in": "r²SCAN", "starting_structure": "a calculated one from the Alexandria database"}, "values": {"refractive_index_at_long_wavelengths": 2.22, "electronic_permittivity": 4.91, "refractive_index_at_589_nm": 2.12, "refractive_index_at_589_nm_by_polarisation": {"across c": 2.04, "along c": 2.27}, "birefringence_at_long_wavelengths": 0.097, "birefringence_at_589_nm": 0.236, "abbe_number": null, "onset_of_direct_absorption_at_1_per_μm_eV": 1.72, "onset_above_band_gap_eV": 0.26, "onset_of_direct_absorption_at_10_per_μm_eV": 1.88, "direct_absorption_at_589_nm_per_μm": 0.66, "efficiency_of_an_ideal_solar_cell_0.5_μm_thick_by_direct_absorption_percent": 19.6}, "ground_state": {"method": "r²SCAN", "program": "dft", "energy_above_hull_meV_per_atom": 46, "magnetic_order": "ferrimagnetic"}, "notes_on_the_results": {"notes": ["Every transition is moved up by 1.33 eV, which makes the least direct gap 1.71 eV, as in HSE06. The band gap in HSE06 is 1.46 eV, and without a phonon or the flip of a spin nothing is absorbed between the two.", "The transition across r²SCAN's least direct gap, at the zone-boundary point k = (0, 0, 1), is forbidden or nearly so: its Kane energy 2|p|²/m is under 0.01 eV. The first transition at that point whose mean Kane energy is 1 eV or more lies 2.99 eV higher.", "Some polarisation reaches 1 per μm at 1.72 eV, and at 1.87 eV all of them do, a spread of 0.15 eV. By axis, it is first reached at 1.72 eV across c and 1.87 eV along c.", "Up to 9 eV, the mean ε₂, smoothed by 0.1 eV, has 5 peaks, of which the lowest in energy and the most prominent are 1.9 at 1.9 eV, 1.5 at 2.6 eV, 5.3 at 5.5 eV and 6.8 at 8.6 eV.", "Light of 589 nm lies above the direct gap, so the index there is the real part of a complex one, which we haven't tested and which can change fast with the wavelength. The mean index doesn't rise from 656 nm to 486, where it is 2.57 and 2.34, so it has no Abbe number.", "Sunlight (AM1.5G) offers 30.5 mA/cm² above the band gap of 1.46 eV, of which a film 500 nm thick on a mirror, with no reflection at its front, absorbs 18.6 by direct transitions. With only the radiative loss of a perfect absorber with that gap, a film's efficiency would be 19.6%. That is as uncertain as the absorption near the edge.", "The shift exceeds the gap that it corrects, so the strength of the absorption near the edge is uncertain. Where that absorption is strong, the index is uncertain too, even at long wavelengths. In a magnet one shift for all transitions is crude, and those within an ion's own shell, which colour many such crystals, are missing. r²SCAN misplaces the f levels of La, so the transitions from or to them are unreliable.", "HSE06 can hold up moments and open a false gap in a compound of a 4d or 5d metal that is really a metal, as many ruthenates and molybdates are.", "The remaining notes are on the crystal's structure and ground state.", "Its opposed Tc moments are equal, as in an antiferromagnet, and it counts as ferrimagnetic only because no symmetry relates their sites.", "Without a U, the gap in r²SCAN of a compound with moments on an open d shell can be several times too narrow."]}, "run_times": {"this_property": ["HSE06 single point with band energies (12 atoms, 4×4×4 k-mesh, bands at 1 k-point, spin-polarised): 36 s on 16 vCPUs (Intel Xeon).", "r²SCAN single point with independent-particle optics (12 atoms, 600 k-points, 108 bands, k·p interpolation between the k-points, spin-polarised): 2.7 min on 16 vCPUs (Intel Xeon).", "r²SCAN single point with independent-particle optics (12 atoms, 600 k-points, 1 k-point for the optics, 37 empty bands, spin-polarised): 49 s on 16 vCPUs (Intel Xeon).", "Together these used 66 vCPU-minutes."]}}